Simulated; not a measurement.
{"formula": "SrCo4O8", "space_group": "C2/m", "property": "a calculation that gave no result", "of": {"calculation": "a slab", "settings": {"faces": 3, "most_electrons": 3000, "hybrid_electrons": 1650, "states": true, "thickness": 12, "hybrid": true}, "face": "(1 1 0)"}, "method": {"name": "a slab, for the crystal as relaxed in r²SCAN+U (U = 2.3 eV on Co)", "program": "dft"}, "notes": ["The remaining notes are on the crystal's structure and ground state.", "In our tests on oxides, the gap in r²SCAN with a U missed measured ones by 0.5 eV on average, and was about as often too wide as too narrow.", "r²SCAN+U can choose the wrong magnetic order, or give one to a crystal that really has none.", "With a U, an order of the d orbitals can distort a crystal far more than it really does."], "structure": {"cell": {"a": 9.692, "b": 5.626, "c": 6.654, "beta": 117.9}, "sites": [["Sr", "2a", 0, 0, 0], ["Co", "2c", 0, 0, 0.5], ["Co", "2d", 0, 0.5, 0.5], ["Co", "4f", 0.25, 0.25, 0.5], ["O", "4i", 0.2214, 0, 0.662], ["O", "4i", 0.2776, 0, 0.3325], ["O", "8j", 0.0327, 0.25, 0.3344]], "relaxed_in": "r²SCAN+U (U = 2.3 eV on Co)", "starting_structure": "a calculated one, made by putting other elements into a structure from the Materials Project or the Crystallography Open Database and relaxing it with the learned potential PET-OMat"}, "ground_state": {"method": "r²SCAN+U", "program": "dft", "energy_above_hull_meV_per_atom": 29, "magnetic_order": "antiferromagnetic"}, "notes_on_the_results": {"notes": ["The slab of (1 1 0) gave no values. A run needed more time or memory than it was given.", "The remaining notes are on the crystal's structure and ground state.", "The crystal's relaxation began in space group R-3m with 13 atoms in the primitive cell, and didn't keep that symmetry."]}, "run_times": {"this_calculation": ["The learned potential PET-OMat, first guess at the structure, which DFT may not use (13 atoms): 7 s on 4 vCPUs (AMD EPYC).", "The learned potential PET-OMat, screening and relaxations of candidate slabs, 3 runs (at most 96 atoms): from 1.8 min (1 face) to 5.1 min (12 faces) on 16 vCPUs (AMD EPYC), summing to 8.7 min.", "r²SCAN+U relaxation in a fixed cell, 7 runs (spin-polarised): from 41 s (13 atoms, 96 k-points, 5 steps) to 8.2 min (65 atoms, 16 k-points, cell with vacuum, 6 steps) on 16 vCPUs, summing to 23 min.", "r²SCAN+U single point, 10 runs (spin-polarised): from 12 s (13 atoms, 200 k-points) to 6.8 min (65 atoms, 25 k-points, cell with vacuum) on 16 vCPUs, summing to 29 min.", "r²SCAN+U single point with band energies, 2 runs (spin-polarised, cell with vacuum): 6.2 min (65 atoms, 25 k-points, bands at 29 k-points) and 10 min (78 atoms, 12 k-points, bands at 22 k-points) on 16 vCPUs (Intel Xeon).", "r²SCAN+U single point with band energies (13 atoms, 48 k-points, bands at 1 k-point, spin-polarised): 40 s on 4 vCPUs (Intel Xeon).", "HSE06 single point with band energies (13 atoms, 48 k-points, bands at 3 k-points, spin-polarised): 70 s on 16 vCPUs (Intel Xeon).", "HSE06 single point, with its SCF unconverged, 4 runs (spin-polarised, cell with vacuum): from 3.9 min (39 atoms, 9 k-points) to 34 min (52 atoms, 6 k-points) on 16 vCPUs, summing to 72 min.", "r²SCAN+U single point, with its SCF unconverged (65 atoms, 16 k-points, spin-polarised, cell with vacuum): 77 min on 16 vCPUs (Intel Xeon).", "r²SCAN+U single point, unfinished (65 atoms, 16 k-points, spin-polarised, cell with vacuum): 6.3 h on 32 vCPUs (AMD EPYC).", "Together these used 261 vCPU-hours."]}}